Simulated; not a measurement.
{"property": "adsorption energy", "adsorbate": "Br", "adsorbate_name": "bromine atom", "adsorbate_formula": "Br", "surface": "Ru(0001), with a full layer of H in fcc hollows", "series": ["Adsorption of single atoms on Ru(0001), with a full layer of H in fcc hollows, changing the element", "Adsorption of Br on Ru(0001), changing how the surface is ended"], "definition": "The energy of the slab with one adsorbate, less those of the relaxed clean slab and the free adsorbate, so that a negative one means binding. It has no zero-point, thermal or spin–orbit term.", "method": "Plane-wave PAW DFT, with a dipole correction and Gaussian smearing of 0.2 eV, extrapolated to none. r²SCAN+rVV10 relaxed the slabs at a cutoff of 570 eV with a shifted 2×2 mesh, and their energies are single points with a shifted 3×3 mesh. rev-vdW-DF2, vdW-DF2 and RPBE each relaxed the lowest structure and its references again, with no search of its own (so a looser form may be lower in it) and with the slab scaled to its own lattice, at 510 eV (570 for vdW-DF2). The free adsorbate is in a box, at Γ with 0.01 eV of smearing. The DFT code's cutoffs are the middle of a smooth edge, and its single points have its search for lower electronic states. The slab's runs have no spin, and that with the adsorbate was tested for a magnetic state.", "slab": "The slab was cut from the bulk crystal, with 4 atomic layers. The lowest 2 are held at the bulk's places. Its cell has 64 Ru and 16 H, and one adsorbate on one side, which is 0.99 per nm².", "search": "The learned potential PET-MAD with D3 and another learned potential proposed poses from 128 starts and 8 further moves. DFT took a few steps in 6 trials, and went on to relax 2. The search didn't look for reactions with the surface or for sites beneath it, which may lie lower. Starts were put in contact, so a barrier may lie between the gas and a structure here.", "known_errors": "This sort of face wasn't checked against measurements. On others r²SCAN+rVV10 mostly bound small adsorbates too strongly, with mean errors of 23% for atoms, radicals and CO on bare metals, 31% for other molecules there and 41% on bare conducting compounds. Against the RPA on its own structures, on Cu, Ru, Mo and TiN, r²SCAN+rVV10 bound molecules more strongly by 0.42 eV on average (44%, in 38 cases), and atoms and radicals by 0.45 eV (12%, in 17). rev-vdW-DF2 did so by 21% and 13%. In 70 random cases, two searches that were at least as thorough as this one differed by over 0.05 eV in five (by up to 1.2 eV, or about 50%), and in a sixth only one of them found a minimum with the molecule whole. So a lower structure is missed in a few per cent or more. In 25 cases, 1.3 to 2 times the area moved the energy by 0.02 eV on average (1%), and 0.19 at most. On ten metallic faces two more held layers moved CO's and O's energies by 0.06 eV on average (2%), and by 0.13 at most.", "adsorption_energy_eV": {"r²SCAN+rVV10": -2.43, "rev-vdW-DF2": -2.34, "vdW-DF2": -1.85, "RPBE": -1.74}, "the_same_from_half_of_Br2_eV": {"r²SCAN+rVV10": -1.26, "rev-vdW-DF2": -1.1, "vdW-DF2": -0.79, "RPBE": -0.62}, "in_r²SCAN+rVV10": {"geometry": {"about": "A bond here is a distance within 0.4 Å of the sum of two covalent radii, or 0.3 Å with H.", "binding": "It is bonded to 3 Ru of the surface, in a hollow with no atom of the next layer beneath it. Within the slab 3 Ru–H bonds opened and 1 Ru–H bond formed.", "bonds_to_the_surface": {"adsorbate Br to surface Ru (which had 3 H among its neighbours)": {"ang": [2.62, 2.62, 2.62], "bond_index_ICOBI": [0.26, 0.25, 0.26]}}, "height_of_its_lowest_Br_over_the_outermost_Ru_ang": 2.12, "largest_move_in_the_slab_but_for_H_ang": {"Ru": 0.11}, "shortest_distance_to_its_periodic_images_ang": 10.79}, "parts_of_the_energy_eV": {"straining_the_slab": 0.94, "joining_the_two_in_those_shapes": -3.37}, "rVV10's_term_within_the_whole_eV": -0.25, "bader_charges_e": {"net_on_the_adsorbate's_atoms": -0.33, "at_its_closest_bonds_before_and_after": {"surface Ru (which had 3 H among its neighbours)": [0.21, 0.21]}}, "work_function_clean_and_covered_eV": [5.08, 4.93], "d_band_centre_of_the_clean_site_from_the_fermi_level_eV": {"Ru": -1.82}, "moments_muB": {"free_adsorbate": 1.0, "clean_slab": 0.0, "slab_with_the_adsorbate": 0.0, "of_which_on_the_adsorbate_by_hirshfeld": 0.0}, "vibrations": {"about": "Harmonic and unscaled. The slab is fixed but for atoms bonded to the adsorbate (unless 6.5 or more times as heavy as their partner), so some modes are partly the slab's. The zero-point change is with all of it fixed. The adsorbed list has only modes with over 12% of their kinetic energy on the adsorbate. Modes against the surface are rough, and those under 100 cm⁻¹ aren't listed.", "adsorbed_per_cm": [186], "change_of_zero_point_energy_on_adsorption_eV": 0.02}, "other_relaxed_structures": [{"binding": "It is bonded to 3 Ru of the surface, in a hollow with an atom of the next layer beneath it. Within the slab 3 Ru–H bonds formed.", "closest_bonds": ["adsorbate Br to surface Ru (which had 3 H among its neighbours), 2.64 Å", "adsorbate Br to surface Ru (which had 3 H among its neighbours), 2.64 Å"], "energy_from_the_same_zero_eV": -2.21}], "structure": {"about": "In Å, from the slab's nearest atom, with z along the outward normal.", "cell_ang": [[10.788, 0.0, 0.0], [-5.394, 9.343, 0.0], [0.0, 0.0, 24.0]], "adsorbate": ["Br 1.32 -0.79 2.12"], "nearest_atoms_of_the_slab": ["Ru 0.00 0.00 0.00", "Ru 1.33 -2.33 0.00", "Ru 2.65 -0.01 0.00", "H 2.69 1.61 1.00", "H -0.06 -3.17 0.98", "H 2.71 -3.17 1.00", "H 4.08 -0.79 0.99", "H -0.05 1.61 1.00", "H -1.43 -0.78 0.97", "H -1.36 -2.33 1.70", "Ru -1.39 -2.35 0.10", "Ru 4.04 -2.35 -0.03", "Ru 1.32 2.36 -0.02"]}}, "as_the_other_functionals_relaxed_it": {"rev-vdW-DF2": {"lattice_longer_by_percent": 0.5, "bond_from_its_Br_to_Ru_ang": 2.63}, "vdW-DF2": {"lattice_longer_by_percent": 3.6, "bond_from_its_Br_to_Ru_ang": 2.76}, "RPBE": {"lattice_longer_by_percent": 1.4, "bond_from_its_Br_to_Ru_ang": 2.67}}, "orbital_levels_from_the_vacuum_eV": {"about": "An empty level within 1.2 eV of the vacuum is left out.", "r²SCAN+rVV10": {"free_adsorbate": {"highest_filled": -7.73, "lowest_empty": -6.78}}}, "runs_below": "They are those on the slab with its adsorbate, and any that ran out of memory. The references' had like inputs, and are left out with their warnings. The first steps were stopped after six on purpose, which the DFT code can call a failure.", "run_times": ["relaxations with a learned potential, and not DFT (81 atoms): 4 s on one shared H100.", "search for poses with the learned potential PET-MAD-S 1.6.0 and D3 (81 atoms): 343 s on 16 vCPUs (AMD EPYC).", "r²SCAN+rVV10 first steps from several poses in the DFT code, 2 runs (81 atoms): 352 to 838 s each on 8 vCPUs (AMD EPYC, Intel Xeon).", "r²SCAN+rVV10 forces at displaced structures, for vibrations, in the DFT code (81 atoms): 1,081 s on 8 vCPUs (AMD EPYC).", "r²SCAN+rVV10 single point (81 atoms): 1,329 s on 16 vCPUs (Intel Xeon).", "r²SCAN+rVV10 single point (81 atoms): 233 s on 8 vCPUs (AMD EPYC).", "rev-vdW-DF2 relaxation (81 atoms): 99 s on 8 vCPUs (AMD EPYC).", "rev-vdW-DF2 single point (81 atoms): 77 s on 8 vCPUs (AMD EPYC).", "vdW-DF2 relaxation (81 atoms): 318 s on 8 vCPUs (Intel Xeon).", "vdW-DF2 single point (81 atoms): 255 s on 8 vCPUs (Intel Xeon).", "RPBE relaxation (81 atoms): 73 s on 8 vCPUs (Intel Xeon).", "RPBE single point (81 atoms): 65 s on 8 vCPUs (AMD EPYC)."]}